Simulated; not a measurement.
{"formula": "GaAlAs2", "space_group": "I-42d", "property": "phonon spectrum", "method": {"name": "harmonic phonons by finite displacements in r²SCAN", "program": "The DFT code for the forces and phonopy 4.13 for the interpolation, with our own scripts for the force constants and sums", "known_error": "In our tests of r²SCAN on insulators without moments, the highest optical frequency at Γ, without any longitudinal shift, was typically 1.3% from the measured one (91 crystals) and the entropy at 298 K 1.2% (62), with nine in ten within about 6 and 4%, but one soft polar mode was 30% too low."}, "notes": ["The force constants are from frozen waves at 4 distinct wavevectors, on a superlattice that is at least 11 Å across.", "The LO–TO splitting is from Born charges and ε∞ found by perturbation theory with r²SCAN.", "The optical frequencies at Γ are without the shift of the longitudinal modes.", "The sums over the modes are given whether or not the crystal survives to each temperature, and leave out anharmonicity and thermal expansion.", "An instability between the calculated wavevectors could be missed, as could a weak one to a uniform strain.", "The Debye temperature is that of a Debye spectrum with the same mean frequency, and can lie far from the usual one, which rests on the sound waves.", "The dispersion's lines are in the reciprocal axes of the conventional cell, and run from Γ up to the wave that doubles the primitive cell. A point with * is interpolated, which is least sure for the lowest branches, and can make a real mode imaginary. At ζ = 0 the longitudinal modes have their shift for that direction.", "Wavevectors q are in the reciprocal axes of the conventional cell.", "The remaining notes are on the crystal's structure and ground state.", "The gap in r²SCAN is typically 20 to 30% too narrow, by our tests."], "values": {"has_imaginary_modes": false, "highest_frequency_cm-1": 377, "optical_frequencies_at_gamma_cm-1": [91, 91, 115, 117, 131, 131, 197, 197, 220, 229, 229, 248, 248, 250, 257, 336, 336, 355, 355, 355, 366], "highest_longitudinal_frequency_at_gamma_cm-1": 377, "frequencies_at_zone_boundary_cm-1": {"q = (1/2, 1/2, 0)": [68, 68, 70, 70, 85, 85, 120, 120, 172, 172, 214, 214, 242, 242, 243, 243, 256, 256, 347, 347, 352, 352, 363, 363], "q = (0, 0, 1)": [74, 74, 79, 79, 92, 92, 100, 100, 144, 144, 219, 219, 245, 245, 246, 246, 255, 255, 339, 339, 365, 365, 370, 370], "q = (1/2, 0, 1/2)": [75, 86, 90, 93, 100, 109, 130, 131, 146, 155, 189, 193, 231, 240, 248, 251, 255, 257, 340, 344, 345, 350, 354, 368]}, "dispersion_cm-1": {"(ζ, 0, 0)": {"ζ = 0": [0, 0, 0, 91, 91, 115, 117, 131, 131, 197, 197, 220, 229, 231, 248, 250, 253, 257, 336, 337, 355, 355, 366, 377], "ζ = 1/4*": [45, 52, 68, 95, 102, 107, 108, 131, 133, 189, 190, 209, 235, 236, 245, 249, 255, 258, 338, 341, 348, 355, 356, 375], "ζ = 1/2*": [76, 82, 87, 89, 110, 114, 123, 130, 139, 172, 173, 198, 231, 242, 248, 252, 256, 256, 341, 343, 344, 351, 353, 370], "ζ = 3/4*": [78, 83, 83, 93, 94, 105, 108, 108, 151, 151, 194, 208, 240, 247, 251, 252, 253, 254, 340, 344, 355, 358, 362, 367], "ζ = 1": [74, 74, 79, 79, 92, 92, 100, 100, 144, 144, 219, 219, 245, 245, 246, 246, 255, 255, 339, 339, 365, 365, 370, 370]}, "(ζ, ζ, 0)": {"ζ = 0": [0, 0, 0, 91, 91, 115, 117, 131, 131, 197, 197, 220, 229, 231, 248, 250, 253, 257, 336, 337, 355, 355, 366, 377], "ζ = 1/8*": [26, 36, 55, 92, 101, 108, 110, 131, 132, 194, 195, 213, 233, 233, 247, 249, 251, 261, 338, 339, 352, 355, 360, 375], "ζ = 1/4*": [49, 70, 88, 91, 98, 101, 107, 122, 132, 196, 198, 202, 237, 237, 242, 250, 252, 260, 342, 342, 350, 353, 356, 368], "ζ = 3/8*": [66, 74, 78, 84, 85, 95, 103, 131, 144, 191, 207, 209, 237, 241, 244, 252, 254, 254, 344, 348, 353, 354, 359, 361], "ζ = 1/2": [68, 68, 70, 70, 85, 85, 120, 120, 172, 172, 214, 214, 242, 242, 243, 243, 256, 256, 347, 347, 352, 352, 363, 363]}, "(0, 0, ζ)": {"ζ = 0": [0, 0, 0, 91, 91, 115, 118, 131, 131, 197, 197, 220, 229, 229, 248, 248, 250, 265, 336, 336, 355, 355, 366, 376], "ζ = 1/4*": [24, 24, 37, 91, 91, 111, 116, 126, 126, 200, 201, 212, 232, 232, 248, 248, 252, 264, 337, 337, 356, 356, 366, 375], "ζ = 1/2*": [46, 46, 73, 89, 89, 101, 110, 115, 115, 195, 207, 209, 238, 238, 247, 247, 254, 262, 338, 338, 359, 359, 367, 374], "ζ = 3/4*": [64, 64, 84, 84, 93, 94, 105, 105, 116, 172, 215, 217, 243, 243, 247, 247, 255, 258, 339, 339, 363, 363, 368, 372], "ζ = 1": [74, 74, 79, 79, 92, 92, 100, 100, 144, 144, 219, 219, 245, 245, 246, 246, 255, 255, 339, 339, 365, 365, 370, 370]}}, "density_of_states": {"bin_width_cm-1": 20, "percent_of_modes": [0, 0, 1, 7, 12, 9, 5, 1, 3, 8, 3, 4, 21, 0, 0, 0, 1, 18, 6]}, "mean_frequency_cm-1": 211, "mean_frequency_by_element_cm-1": {"Ga": 174, "Al": 305, "As": 182}, "debye_temperature_of_the_mean_frequency_K": 405, "widest_gap_cm-1": 71, "branch_groups": [{"branches": 12, "range_cm-1": [0, 220], "kinetic_energy_percent": {"As": 65, "Ga": 25}}, {"branches": 6, "range_cm-1": [229, 265], "kinetic_energy_percent": {"As": 50, "Ga": 49}}, {"branches": 6, "range_cm-1": [336, 377], "kinetic_energy_percent": {"Al": 79, "As": 20}}], "zero_point_energy_meV_per_atom": 39.2, "vibrational_free_energy_meV_per_atom": {"50 K": 39, "100 K": 36, "200 K": 20, "298 K": -6, "600 K": -126, "1000 K": -345}, "vibrational_entropy_J_per_K_mol_atoms": {"50 K": 2.8, "100 K": 9.1, "200 K": 20.8, "298 K": 29.4, "600 K": 45.9, "1000 K": 58.4}, "isochoric_heat_capacity_J_per_K_mol_atoms": {"50 K": 5.8, "100 K": 13.0, "200 K": 20.2, "298 K": 22.5, "600 K": 24.3, "1000 K": 24.7}, "isochoric_specific_heat_at_298_K_J_per_g_K": 0.366, "mean_on_site_force_constant_N_per_m": {"Ga": 150, "Al": 162, "As": 179}, "rms_displacement_along_one_axis_at_298_K_Å": {"Ga": 0.091, "Al": 0.09, "As": 0.084}, "rms_displacement_along_one_axis_at_0_K_Å": {"Ga": 0.043, "Al": 0.051, "As": 0.04}, "rms_displacement_by_axis_at_298_K_Å": {"Ga": {"c": 0.09, "perpendicular to c": 0.091}, "Al": {"c": 0.09, "perpendicular to c": 0.09}, "As": {"c": 0.083, "perpendicular to c": 0.084}}}, "structure": {"cell": {"a": 5.672, "c": 11.349}, "sites": [["Ga", "4a", 0, 0, 0], ["Al", "4b", 0, 0, 0.5], ["As", "8d", 0.2501, 0.25, 0.125]], "relaxed_in": "r²SCAN", "starting_structure": "a calculated one from the Alexandria database"}, "ground_state": {"method": "r²SCAN", "program": "dft", "energy_above_hull_meV_per_atom": 4, "magnetic_order": "none"}, "notes_on_the_results": {"notes": ["The zone's boundary is listed only where a wave doubles the cell. The softest mode there has 54% of its kinetic energy on As and 41% on Ga. Ga moves furthest."]}, "run_times": {"this_property": ["r²SCAN single point, 9 runs (8 atoms, 128 k-points): 12 to 23 s each on 4 vCPUs (AMD EPYC), summing to 3.1 min.", "r²SCAN single point, 23 runs (16 atoms, 64 k-points): 9 to 21 s each on 16 vCPUs, summing to 4.9 min.", "r²SCAN DFPT permittivity and Born charges with their ground state (8 atoms, 75 k-points, 7×7×7 k-mesh for the density and further k-points of its own for the field's response): 2.0 min on 4 vCPUs (AMD EPYC).", "phonopy, phonon spectrum and thermal properties from given force constants (8 atoms): 2 s on 4 vCPUs (Intel Xeon).", "phonopy, phonon density of states from given force constants (8 atoms): 2 s on 4 vCPUs (AMD EPYC).", "phonopy, phonon dispersion from given force constants (8 atoms): 1 s on 4 vCPUs (AMD EPYC).", "Together these used 1.7 vCPU-hours."]}}